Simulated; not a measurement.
{"formula": "PdB2O4", "space_group": "I-42d", "property": "Seebeck coefficient against doping and temperature", "of": {"carriers": "holes"}, "method": {"name": "Boltzmann equation at a constant relaxation time, on HSE06's bands with spin–orbit coupling, as our own script fitted them to its levels and r²SCAN's", "program": "The DFT code and BoltzTraP2 26.3.1", "known_error": "In our only tests with gaps over 1 eV in r²SCAN, on three oxides and TiCoSb, whose gaps reach 2.2 eV, it fell short of all 14 measured coefficients, typically by a third. Our checks add no k-points between the lines that a note describes, so a value can occasionally be off by several times what they show, above all where many bands cross near an edge, as in a supercell."}, "notes": ["Each mass is that of one parabolic band with as many holes and the same conductivity or Seebeck coefficient.", "The values without an axis are for grains of all orientations side by side.", "While one sign of carrier conducts, the coefficient depends on how the relaxation time changes with energy, and not on its length. The second set of values has scattering in proportion to the density of states, which in doped crystals missed measurements by more, nearly always falling short, and sometimes had the wrong sign.", "The highest power factor is sought among the dopings of 10¹⁷ to 10²¹ per cm³ that give the coefficient the carriers' own sign, and leave the Fermi level within 0.5 eV of the gap.", "Doping only moves the Fermi level in the static crystal's bands, which is crude at 10²¹ per cm³. Phonon drag and polarons are left out, and whether the crystal can be so doped or so heated isn't calculated.", "The remaining notes are on the crystal's structure and ground state.", "In our tests on compounds of Rh, Ir, Pd, Pt or Au with oxygen or a halogen, the gap in r²SCAN was typically 30 to 50% narrower than HSE06's, which may itself be too wide."], "values": {"net_doping_per_cm3": [1e+18, 1e+19, 1e+20, 1e+21], "seebeck_coefficient_microvolt_per_K": {"300 K": [684, 486, 290, 102], "600 K": [744, 546, 348, 150], "900 K": [780, 582, 383, 185]}, "seebeck_coefficient_with_scattering_by_density_of_states_microvolt_per_K": {"300 K": [638, 440, 246, 82], "600 K": [715, 516, 319, 125], "900 K": [753, 554, 356, 157]}, "seebeck_coefficient_by_axis_microvolt_per_K": {"a": {"300 K": [686, 488, 292, 104], "600 K": [743, 544, 346, 147], "900 K": [775, 577, 378, 179]}, "c": {"300 K": [680, 481, 285, 99], "600 K": [748, 550, 352, 158], "900 K": [790, 591, 393, 198]}}, "conductivity_over_relaxation_time_1e18_per_ohm_m_s": {"300 K": [0.0075, 0.075, 0.73, 6.2], "600 K": [0.0052, 0.052, 0.51, 4.4], "900 K": [0.0035, 0.035, 0.35, 3.1]}, "conductivity_over_relaxation_time_by_axis_1e18_per_ohm_m_s": {"a": {"300 K": [0.0078, 0.078, 0.76, 6.5], "600 K": [0.0054, 0.054, 0.53, 4.5], "900 K": [0.0036, 0.036, 0.36, 3.1]}, "c": {"300 K": [0.007, 0.069, 0.68, 5.5], "600 K": [0.0047, 0.047, 0.47, 4.0], "900 K": [0.0033, 0.033, 0.33, 2.9]}}, "fermi_level_below_the_valence_band_top_eV": {"300 K": [-0.15, -0.09, -0.02, 0.06], "600 K": [-0.35, -0.23, -0.11, 0.03], "900 K": [-0.58, -0.4, -0.22, -0.03]}, "conductivity_mass_in_electron_masses": {"300 K": [3.8, 3.8, 3.8, 4.6], "600 K": [5.5, 5.5, 5.5, 6.5], "900 K": [8.0, 8.0, 8.1, 9.2]}, "seebeck_mass_in_electron_masses": {"300 K": [4.4, 4.4, 4.4, 3.7], "600 K": [3.5, 3.5, 3.5, 3.1], "900 K": [3.1, 3.1, 3.0, 2.8]}, "highest_power_factor_over_relaxation_time_1e10_W_per_m_K2_s": {"300 K": 8.5, "600 K": 11, "900 K": 10}, "doping_at_that_power_factor_per_cm3": {"300 K": 4e+20, "600 K": 6e+20, "900 K": 9e+20}, "seebeck_coefficient_at_that_power_factor_microvolt_per_K": {"300 K": 173, "600 K": 193, "900 K": 195}, "gap_of_these_bands_eV": 2.92}, "structure": {"cell": {"a": 11.685, "c": 5.709}, "sites": [["Pd", "4a", 0, 0, 0], ["Pd", "8d", 0.4196, 0.25, 0.125], ["B", "8d", 0.9992, 0.25, 0.125], ["B", "16e", 0.1483, 0.6846, 0.4465], ["O", "8d", 0.2487, 0.25, 0.125], ["O", "8d", 0.5893, 0.25, 0.125], ["O", "16e", 0.0698, 0.6625, 0.248], ["O", "16e", 0.0736, 0.1872, 0.2913]], "relaxed_in": "r²SCAN", "starting_structure": "a measured one from the Crystallography Open Database"}, "ground_state": {"method": "r²SCAN", "program": "dft", "energy_above_hull_meV_per_atom": 0, "magnetic_order": "none"}, "notes_on_the_results": {"notes": ["The bands are r²SCAN's, corrected by a fit to HSE06's own levels at 36 k-points. Near the edges the fit misses a point that is left out of it by about 5 meV, on average.", "The bands have a gap of 2.92 eV, against a gap of 1.20 eV in r²SCAN with spin–orbit coupling.", "Within 0.3 eV of their top, the valence bands have maxima at a point near k = (0.01, 0, 0.35) (2 valleys), at the zone-boundary point k = (0.5, 0.5, 0.5) (2 valleys, 0.16 eV lower), at a point near k = (0, 0, 0.53) (2 valleys, in one spin–orbit branch, 0.19 eV lower), at the zone-boundary point k = (0.5, 0, 0.5) (one valley, 0.24 eV lower) and further off at other points. Here k is in the reciprocal axes of the conventional cell. Valleys with a barrier of under 15 meV between them count as one. Where the coupling parts the spins, a valley that is named for a point may lie beside it. Where two bands cross, the interpolation can make the crossing look like a valley.", "The sums count the calculated bands' states within 1.2 eV of the band edges, with BoltzTraP2's limit on the Fermi function's argument (fd._FD_XMAX) set to 60. For the second set, our script finds the mean squared velocity at each energy in bins of 0.005 meV, on up to eight randomly shifted k-meshes.", "BoltzTraP2 interpolated the bands from 280 k-points that symmetry leaves distinct, and misses further points near the edges by about 1 meV. The crystal's lattice planes lie up to 8.3 Å apart, so each k-point near a band edge was put on a line of 16 across the zone, at right angles to those planes. As a check, the sums were repeated with lines of half as many, with other random shifts. That changes the given tables of Seebeck coefficients and conductivities by 1% or less, with a coefficient's size taken as at least 86 μV/K and at most 500."]}, "run_times": {"this_property": ["r²SCAN+SOC single point with band energies, 4 runs (42 atoms, 24 k-points): from 31 s (bands at 6 k-points) to 1.8 min (bands at 55 k-points) on 16 vCPUs (AMD EPYC), summing to 3.6 min.", "Gaussian-process model of a hybrid's correction to the bands, 3 runs: 1 to 2 s each on 4 vCPUs (AMD EPYC), summing to 5 s.", "HSE06+SOC single point with band energies, 5 runs (42 atoms, 3×3×3 k-mesh, bands at 6 k-points, light settings): 7.5 to 10 min each on 16 vCPUs (AMD EPYC), summing to 45 min.", "r²SCAN+SOC single point with band energies, 5 runs (42 atoms, 24 k-points): from 1.9 min (bands at 45 k-points) to 5.8 min (bands at 46 k-points) on 16 vCPUs (Intel Xeon), summing to 20 min.", "BoltzTraP2, band interpolation and Boltzmann transport, 2 runs (42 atoms, 50 bands): 51 s (120 irreducible k-points) and 57 s (280 irreducible k-points) on 4 vCPUs (AMD EPYC).", "BoltzTraP2, band interpolation and search for valleys (42 atoms, 50 bands, 59 irreducible k-points): 6 s on 4 vCPUs (AMD EPYC).", "Together these used 18 vCPU-hours."]}}